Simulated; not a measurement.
{"formula": "RbAuNpSe3", "space_group": "Cmcm", "property": "relaxed structure and formation energy", "method": {"name": "r²SCAN+rVV10", "program": "dft", "known_error": "On compounds of Pa to Cm in our tests, with or without rVV10, it missed over 50 measured formation enthalpies by 0.07 to 0.08 eV per atom and 147 volumes by 2.2% on average."}, "notes": ["A learned potential took the relaxation's first steps, and DFT finished it. No distortion of lower symmetry was looked for, except any that an order of spins or orbitals brings, so the crystal may be unstable against one.", "The values with spin–orbit coupling rest on a further run, with no atom moved and the spins started along c. All the others leave it out. With Pa to Cm we haven't tested the coupling's effect on the formation energy against measurement, and it can differ much between functionals and between programs.", "The hull is built from a list of measured and predicted phases of these elements, in the same method. Most of those were relaxed by a learned potential and then loosely by DFT, which in a few left the potential's cell as it was.", "In our tests the cohesive energies of 22 transition metals missed by 0.4 eV per atom on average, and a compound carries its elements' errors in proportion.", "In our tests the cohesive energies of Th to Cm missed by up to 1 eV per atom.", "A label such as Se1 counts that element's sites, in the structure's order.", "The formation energy is relative to bcc Rb, fcc Au, α-Np and trigonal Se.", "Our list of phases has no other structure of this formula, so none was compared.", "A partly filled 5f shell has several states in r²SCAN, and a calculation can end in one that is up to 0.1 eV per atom above the lowest, with another gap and another ranking of the magnetic orders.", "The moments on neptunium are the spins alone, without the orbital moment, which opposes the spin and is usually as large or larger. The real moments on neptunium, and their order, may be quite different, or they may vanish.", "Neptunium has no stable isotope, so this crystal is radioactive.", "r²SCAN+rVV10 can choose the wrong magnetic order, or give one to a crystal that really has none."], "caution": "Some of these results are doubtful; see the notes after them.", "structure": {"cell": {"a": 4.186, "b": 14.936, "c": 10.687}, "sites": [["Rb", "4c", 0, 0.2515, 0.25], ["Au", "4c", 0, 0.5438, 0.25], ["Np", "4a", 0, 0, 0], ["Se", "4c", 0, 0.9335, 0.25], ["Se", "8f", 0, 0.3722, 0.5421]], "relaxed_in": "r²SCAN+rVV10", "before_relaxation": {"source": "a calculated one from the Open Quantum Materials Database", "space_group": "Cmcm", "cell": {"a": 4.239, "b": 15.402, "c": 10.741}, "sites": [["Rb", "4c", 0, 0.25, 0.25], ["Au", "4c", 0, 0.5423, 0.25], ["Np", "4a", 0, 0, 0], ["Se", "4c", 0, 0.9348, 0.25], ["Se", "8f", 0, 0.3771, 0.5401]]}}, "values": {"formation_energy_eV_per_atom": -1.283, "energy_above_hull_meV_per_atom": 0, "cohesive_energy_eV_per_atom": 4.23, "band_gap_eV": 0.75, "gap_is_direct": false, "least_direct_gap_eV": 0.83, "density_g_per_cm3": 7.52, "volume_Å3_per_atom": 27.84, "magnetic_order": "antiferromagnetic", "kind_of_order_is_decided_in_this_method": false, "net_moment_μB_per_formula_unit": 0.0, "formation_energy_with_spin_orbit_eV_per_atom": -1.27, "band_gap_with_spin_orbit_eV": 0.66, "dimensions_of_bonding": 3, "is_polar": false, "nearest_neighbours_Å": {"Au–Se": 2.55, "Np–Se": 2.85, "Rb–Se": 3.43}, "neighbours": {"Rb": "8 Se (2 at 3.43, 4 at 3.57 and 2 at 3.60 Å)", "Au": "4 Se (2 at 2.55 and 2 at 2.66 Å) [AuSe₄ tetrahedron, angles 104 to 121°]", "Np": "6 Se (2 at 2.85 and 4 at 2.87 Å) [NpSe₆ octahedron, angles 85 to 95°]", "Se1": "2 Au at 2.66 Å, 2 Np at 2.85 Å and 2 Rb at 3.43 Å", "Se2": "1 Au at 2.55 Å, 2 Np at 2.87 Å and 3 Rb (2 at 3.57 and 1 at 3.60 Å)"}, "shortest_distances_of_other_pairs_Å": {"Au–Np": 3.46, "Rb–Au": 3.74}, "lowest_mixture_of_other_formulas": [{"formula": "RbNp2Se6", "space_group": "Immm", "share_of_atoms": 0.375, "formation_energy_eV_per_atom": -1.401, "structure_is_by_analogy": true}, {"formula": "RbNpSe2", "space_group": "R-3m", "share_of_atoms": 0.333, "formation_energy_eV_per_atom": -1.794, "structure_is_from": "Alexandria"}, {"formula": "RbAuSe2", "space_group": "P4/mbm", "share_of_atoms": 0.167, "formation_energy_eV_per_atom": -0.691, "structure_is_by_analogy": true}, {"formula": "Au", "share_of_atoms": 0.125}], "energy_above_that_mixture_meV_per_atom": -44}, "notes_on_the_results": {"notes": ["Through its 4 Se, Au shares edges with 4 Np, and corners with 2 Au (Au–Se–Au 104°). Through its 6 Se, Np shares edges with 4 Au and 2 Np, and corners with 2 Np (Np–Se–Np 139°). That count leaves out Rb.", "The relaxed crystal is itself among the listed phases, one built by analogy with a form of RbAuUSe₃.", "The magnetic order is undecided, since the lowest states are too close to rank with confidence.", "Its gap is called direct or indirect in the zone of the magnetic cell, which is twice as large as the crystal's primitive cell and folds its bands. r²SCAN puts the filled 5f levels of neptunium too high and the empty ones too low, so the real gap may be much wider than r²SCAN's.", "Spin–orbit coupling changes the gap by at most a third, and on average narrows the direct gaps by under a third of the least one, so the bands are taken not to be inverted by it. Its band edges weren't searched for again with spin–orbit coupling, so its gap with that may be too wide."]}, "run_times": {"relaxation_and_ground_state": ["The learned potential PET-OMat, first guess at the structure, which DFT may not use (12 atoms): 8 s on 4 vCPUs (AMD EPYC).", "r²SCAN+rVV10 single point, 3 runs (12 atoms, 48 k-points, spin-polarised): from 2.2 min (light settings) to 5.4 min on 4 vCPUs (Intel Xeon), summing to 10 min.", "r²SCAN+rVV10 single point, 11 runs (spin-polarised): from 27 s (12 atoms, 48 k-points, light settings) to 18 min (24 atoms, 60 k-points) on 16 vCPUs (Intel Xeon), summing to 44 min.", "r²SCAN+rVV10 relaxation, 2 runs (12 atoms, spin-polarised): 5.7 min (81 k-points, 7 steps) and 5.9 min (120 k-points, 6 steps) on 16 vCPUs (Intel Xeon).", "r²SCAN+rVV10 single point with band energies, 4 runs (24 atoms, spin-polarised): from 7.0 min (20 k-points, bands at 11 k-points) to 20 min (60 k-points, bands at 7 k-points) on 16 vCPUs, summing to 56 min.", "r²SCAN+rVV10+SOC single point with band energies (24 atoms, 20 k-points, bands at 11 k-points): 20 min on 16 vCPUs (Intel Xeon).", "Together these used 36 vCPU-hours."]}}